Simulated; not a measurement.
{"formula": "Ba3AlO5", "space_group": "I4/mcm", "property": "lattice thermal conductivity", "of": {"temperature_K": 300}, "method": {"name": "harmonic phonons by finite displacements in r²SCAN", "program": "Our DFT code for the forces and phonopy 4.13 for the interpolation, with our own scripts for the force constants and sums", "known_error": "In our tests of r²SCAN, 11 of 136 crystals with a measured structure had an imaginary mode, and in 7 crystals whose lowest mode was at 20i to 73i cm⁻¹, VASP's lay within 9 cm⁻¹ of it."}, "notes": ["The electrons are smeared by 0.15 eV, which weakens any anomaly that comes from the Fermi surface.", "The k-points can move a metal's low modes far: in our tests a denser mesh raised one by half in one metal, and made a large imaginary one real in another.", "The spectrum is that of this magnetic state, and weak moments that the real metal lacks could hide an instability.", "Wavevectors q are in the reciprocal axes of the conventional cell.", "The remaining notes are on the crystal's structure and ground state.", "Without a U, r²SCAN can turn an insulating oxide or halide with moments into a metal.", "r²SCAN can give a metal moments that are too large, or that the real one lacks, and can choose the wrong order."], "caution": "Some of these results are doubtful; see the notes after them.", "values": {"conductivity_W_per_m_K": null}, "structure": {"cell": {"a": 7.23, "c": 11.661}, "sites": [["Ba", "4a", 0, 0, 0.25], ["Ba", "8h", 0.1769, 0.6769, 0], ["Al", "4b", 0, 0.5, 0.25], ["O", "4c", 0, 0, 0], ["O", "16l", 0.1345, 0.6345, 0.3449]], "relaxed_in": "r²SCAN", "starting_structure": "a calculated one from the Alexandria database"}, "ground_state": {"method": "r²SCAN", "program": "our DFT code", "energy_above_hull_meV_per_atom": 55, "magnetic_order": "ferromagnetic"}, "notes_on_the_results": {"notes": ["No conductivity was calculated, since the Boltzmann equation needs every phonon to be real.", "The imaginary modes weren't calculated again with more k-points, although too few can make one where the bands are steep.", "There are imaginary modes at 1 of the 4 wavevectors that were calculated. The lowest calculated mode is 184i cm⁻¹ at q = (1/2, 0, 1/2). It has 62% of its kinetic energy on O and 38% on Ba, and moves the atoms mostly perpendicular to c. O moves furthest. So in r²SCAN the crystal would distort at 0 K, but that functional can invent such a mode in a magnetic metal. In our test it gave a stable ferromagnet (hcp Co) a mode of about 250i cm⁻¹ in two codes, where PBEsol has a real one at 266 cm⁻¹."]}, "run_times": {"this_property": ["Our DFT code, r²SCAN single point (18 atoms, 128 k-points, spin-polarised): 23 s on 4 vCPUs (AMD EPYC).", "Our DFT code, r²SCAN single point, 41 runs (spin-polarised): from 43 s (18 atoms, 128 k-points) to 4.0 min (36 atoms, 64 k-points) on 16 vCPUs (AMD EPYC), summing to 87 min.", "phonopy, phonon spectrum and thermal properties from given force constants (18 atoms): 2 s on 4 vCPUs (Intel Xeon).", "phonopy, phonon density of states from given force constants (18 atoms): 2 s on 4 vCPUs (Intel Xeon).", "Together these used 23 vCPU-hours."]}}